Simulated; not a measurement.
{"material": "amorphous SiO₂/largely crystalline HfO₂ with an oxide layer of 75% Nb and 25% Sn", "family": "dipole layers between amorphous silica and largely crystalline hafnia", "design": {"dopant": "Nb", "codopant": "Sn", "share": 25}, "added_cations_1e14_per_cm2": {"Nb": 5.44, "Sn": 1.81}, "method": "Learned potentials made this structure. NEP89 quenched the two films, and PET-MAD relaxed them, and then, with every mass set to 25 u, melted the middle of the stack at 5000 K, held it at 3200 K for 4.5 ps, cooled it to 1400 K in 9 ps and then to 100 K, and relaxed it. r²SCAN at 500 eV (PAW, Γ point, dipole correction) then relaxed it for up to 12 steps, towards 0.12 eV/Å. Atoms tagged 0 stayed where the potentials put them, and those tagged 2 moved as one body. The undoped stacks' and crystalline oxides' values were calculated beforehand in the DFT code, with the same PAW files. A threshold shift is the vacuum step of a blank, which is the same stack with a layer of HfO₂, less this stack's.", "check_against_measurements": "This method missed its check: for six elements, differences between mean shifts were 0.32 V off, where 0.25 was allowed and predicting no change gives 0.44. That supports a large change's direction, and not its size. The other quantities are unchecked. No measured shift was compared for Nb. No measured shift was compared for Sn.", "limits": "There is no silicon channel, gate metal or fixed charge, and the layer was put at the interface by hand. The potentials have no explicit long-range electrostatics. PET-MAD's energies favour large dipoles more than r²SCAN's do, so it probably exaggerates differences between layers. The slab's free faces can set its gap. The melt's height is fixed by an assumed volume for each oxide, which the added thickness mostly repeats.", "note": "This is one small glass. Its step scatters from glass to glass by 0.6 to 1.2 V, depending on the layer, so only the mean of many is a prediction. A state's shares are as the DFT code divides it among the atoms, and another division would give other shares.", "zero_of_the_shifts": "The blank only adds HfO₂ to HfO₂, which should shift nothing, yet its vacuum step lies 0.26 ± 0.05 V from that of the stack with no layer, for an unknown cause. So the zero of these shifts is unsure by about that much, and those from the blank were mostly more negative than the measured ones. This layer's mean shift is negative from the blank and positive from the stack with no layer, so the calculation doesn't show which way it moves a threshold.", "threshold_shift_of_all_cells_V": {"mean": -0.261, "standard_error": 0.077, "cells": 123, "mean_from_the_stack_with_no_layer": 0.012}, "r2SCAN": {"vacuum_step_hafnia_less_silica_eV": -1.781, "slab_gap_eV": 3.099, "highest_filled_state_shares": {"O": 0.94, "Si": 0.0, "Hf": 0.06, "Sn": 0.0, "Nb": 0.0}, "lowest_empty_state_shares": {"O": 0.32, "Si": 0.0, "Hf": 0.05, "Sn": 0.04, "Nb": 0.59}, "threshold_shift_V": -0.218, "largest_force_left_eV_per_angstrom": 1.604, "dopants": {"Nb": {"effective_coordination_number": 4.88, "oxygen_bond_angstrom": 1.938, "share_of_its_oxygens_on_Si": 0.15, "share_of_its_oxygens_on_Hf": 0.59}, "Sn": {"effective_coordination_number": 4.36, "oxygen_bond_angstrom": 1.967, "share_of_its_oxygens_on_Si": 0.44, "share_of_its_oxygens_on_Hf": 0.22}}, "Si_O_Si_bridges": 44, "oxygens_on_one_Si": 8, "O_O_bonds": 0}, "HSE06_on_that_structure": {"vacuum_step_hafnia_less_silica_eV": -1.88, "slab_gap_eV": 4.199}, "structure_from_the_learned_potentials": {"cell_angstrom": [10.5, 10.5, 30.0], "elements": "O O O O Si O O Si O O O Si O O Si O O Si O O O O O O O O O O Si O Si O Si O O Si O Si O O O O Si O Si O O Si O O Si Si Si O O Si O O O O O Si Si O Si Si O Si Si Si O O O O O O O O O O O Hf Hf O Hf Hf O O O O O O O O O O O O O Hf O Hf O Hf O O O Hf O O O O Hf O O O O O Hf O Hf O Hf Hf Hf Hf Hf Hf Hf Hf O O O Hf Hf O O Hf O O O Hf O Hf Sn O Nb Nb O Nb O O O O Nb O O O O O O O O O Sn O O Nb O Nb O", "tags": "101111010100111100110011010010011000100010010101010101110000000101001001112111112221212111222121222222121211122211112212112111112122122222221112111111111111111111111111111", "positions_angstrom": [[0.837, 1.728, 10.206], [8.316, 8.392, 5.598], [5.504, 4.033, 11.546], [9.537, 4.267, 14.836], [10.476, 3.177, 14.028], [0.024, 6.301, 12.178], [6.318, 6.711, 5.419], [5.165, 2.453, 11.741], [1.421, 1.264, 5.673], [6.482, 10.462, 10.392], [6.534, 1.057, 6.098], [5.37, 5.598, 6.111], [3.955, 9.642, 10.333], [4.167, 5.409, 9.936], [8.878, 8.954, 11.671], [10.084, 2.681, 12.497], [9.181, 1.003, 5.739], [1.27, 0.757, 8.97], [8.16, 10.19, 12.403], [8.71, 1.444, 10.606], [0.269, 9.429, 5.874], [5.67, 9.144, 5.906], [8.235, 7.595, 12.253], [3.205, 7.602, 8.852], [2.613, 5.385, 7.714], [8.106, 5.12, 12.619], [7.86, 4.992, 8.275], [8.038, 2.604, 7.456], [4.468, 5.26, 11.505], [3.978, 0.631, 5.874], [2.709, 4.539, 6.33], [8.923, 6.163, 10.179], [2.69, 8.704, 9.918], [3.137, 3.019, 6.627], [5.168, 0.045, 8.171], [8.206, 8.943, 8.498], [1.48, 9.725, 9.534], [0.126, 0.5, 6.257], [1.202, 4.577, 5.738], [2.591, 0.856, 8.043], [0.11, 1.931, 15.038], [9.595, 8.329, 7.92], [6.825, 8.054, 6.181], [4.909, 6.648, 12.299], [2.78, 1.459, 6.542], [4.658, 1.73, 10.346], [8.992, 4.563, 5.936], [8.94, 6.214, 11.783], [10.44, 6.802, 5.945], [6.585, 1.817, 12.208], [10.389, 5.257, 6.418], [0.959, 7.628, 12.247], [3.793, 6.082, 8.555], [10.465, 8.91, 12.069], [9.662, 3.748, 10.094], [7.478, 0.76, 11.398], [3.939, 5.173, 5.442], [8.042, 10.459, 7.933], [7.034, 8.044, 7.81], [0.086, 0.824, 7.869], [4.993, 6.322, 7.512], [9.786, 8.22, 6.304], [7.77, 4.099, 6.926], [8.554, 8.975, 10.08], [9.235, 4.966, 9.145], [5.014, 0.231, 9.771], [6.305, 4.276, 6.267], [5.329, 0.082, 6.548], [9.987, 2.395, 10.901], [7.97, 1.132, 6.821], [10.423, 5.112, 8.053], [2.15, 7.792, 11.16], [4.648, 7.029, 20.92], [1.915, 3.62, 20.275], [5.787, 7.01, 24.526], [2.961, 2.046, 15.422], [5.658, 6.976, 17.026], [7.245, 10.371, 20.548], [4.679, 3.444, 20.834], [7.392, 8.762, 18.627], [8.55, 1.758, 22.764], [1.83, 8.755, 24.153], [4.416, 0.007, 23.054], [4.741, 1.66, 19.019], [9.664, 3.508, 23.053], [6.036, 5.245, 20.44], [5.828, 5.253, 22.57], [2.23, 1.641, 18.608], [2.133, 8.806, 18.996], [8.09, 7.198, 15.449], [8.229, 7.004, 24.579], [2.977, 0.006, 24.577], [3.301, 5.257, 22.765], [9.694, 5.153, 19.103], [0.536, 7.008, 24.525], [7.265, 3.518, 20.603], [5.787, 3.506, 24.528], [0.579, 8.754, 22.568], [2.978, 3.506, 24.581], [1.829, 5.256, 24.153], [8.228, 0.006, 24.577], [7.082, 8.755, 24.154], [1.327, 4.022, 13.909], [1.83, 1.754, 24.153], [9.904, 10.468, 20.843], [0.578, 5.257, 22.567], [1.971, 0.113, 20.677], [0.731, 8.762, 20.538], [2.008, 7.015, 20.822], [3.3, 1.757, 22.764], [8.552, 8.755, 22.764], [8.549, 5.257, 22.763], [8.722, 10.416, 19.083], [9.996, 1.727, 18.886], [10.01, 7.085, 20.982], [4.338, 3.737, 17.17], [8.228, 3.508, 24.58], [5.828, 1.748, 22.571], [3.283, 7.036, 19.299], [0.577, 1.747, 22.569], [3.554, 3.321, 19.049], [4.72, 10.461, 20.901], [7.08, 1.754, 24.155], [3.473, 10.497, 19.253], [0.99, 8.377, 17.283], [0.644, 5.436, 20.495], [1.44, 1.58, 16.466], [0.866, 1.814, 20.395], [4.415, 3.507, 23.057], [6.138, 1.667, 20.468], [2.978, 7.006, 24.578], [5.828, 8.754, 22.57], [1.132, 10.081, 16.446], [9.666, 0.007, 23.052], [7.08, 5.256, 24.155], [3.3, 8.756, 22.764], [0.537, 3.508, 24.523], [4.416, 7.008, 23.054], [5.788, 0.007, 24.526], [0.536, 0.006, 24.525], [7.132, 6.853, 20.479], [6.161, 8.57, 20.414], [6.851, 4.661, 18.448], [9.666, 7.007, 23.052], [3.165, 3.496, 14.108], [4.407, 5.336, 19.032], [7.626, 8.576, 16.729], [0.116, 5.008, 17.348], [1.827, 7.429, 13.62], [8.666, 3.302, 19.146], [6.524, 4.647, 15.468], [9.074, 3.769, 17.339], [3.727, 10.214, 17.148], [10.162, 8.863, 18.784], [5.637, 5.037, 17.083], [3.803, 5.314, 14.928], [1.327, 3.678, 17.045], [4.066, 2.266, 12.884], [3.19, 4.956, 12.454], [9.897, 3.406, 20.852], [4.682, 8.652, 18.902], [2.933, 7.51, 17.074], [8.81, 9.926, 16.876], [6.176, 9.465, 16.09], [8.044, 5.456, 14.556], [0.092, 6.698, 16.497], [1.528, 5.878, 18.634], [3.598, 6.729, 13.736], [4.252, 8.15, 14.74], [4.444, 8.63, 16.633], [7.538, 1.706, 18.866]]}, "structure_after_r2SCAN": {"cell_angstrom": [10.5, 10.5, 30.0], "elements": "O O O O Si O O Si O O O Si O O Si O O Si O O O O O O O O O O Si O Si O Si O O Si O Si O O O O Si O Si O O Si O O Si Si Si O O Si O O O O O Si Si O Si Si O Si Si Si O O O O O O O O O O O Hf Hf O Hf Hf O O O O O O O O O O O O O Hf O Hf O Hf O O O Hf O O O O Hf O O O O O Hf O Hf O Hf Hf Hf Hf Hf Hf Hf Hf O O O Hf Hf O O Hf O O O Hf O Hf Sn O Nb Nb O Nb O O O O Nb O O O O O O O O O Sn O O Nb O Nb O", "tags": "101111010100111100110011010010011000100010010101010101110000000101001001112111112221212111222121222222121211122211112212112111112122122222221112111111111111111111111111111", "positions_angstrom": [[0.886, 1.771, 10.161], [8.316, 8.392, 5.598], [5.43, 3.914, 11.634], [9.802, 3.871, 14.783], [10.71, 2.75, 13.927], [0.05, 6.203, 12.09], [6.318, 6.711, 5.419], [5.188, 2.343, 11.86], [1.421, 1.264, 5.673], [6.504, 10.423, 10.358], [6.534, 1.057, 6.098], [5.37, 5.598, 6.111], [3.975, 9.591, 10.339], [4.39, 5.309, 9.805], [8.846, 8.842, 11.683], [10.183, 2.593, 12.402], [9.181, 1.003, 5.739], [1.27, 0.757, 8.97], [8.131, 10.092, 12.394], [8.771, 1.33, 10.574], [0.269, 9.429, 5.874], [5.67, 9.144, 5.906], [8.213, 7.462, 12.242], [3.162, 7.551, 8.938], [2.613, 5.385, 7.714], [8.262, 4.896, 12.529], [7.86, 4.992, 8.275], [8.038, 2.604, 7.456], [4.434, 5.158, 11.407], [3.978, 0.631, 5.874], [2.709, 4.539, 6.33], [8.912, 6.156, 10.155], [2.676, 8.69, 9.98], [3.137, 3.019, 6.627], [5.168, 0.045, 8.171], [8.206, 8.943, 8.498], [1.487, 9.733, 9.57], [0.126, 0.5, 6.257], [1.202, 4.577, 5.738], [2.591, 0.856, 8.043], [0.057, 1.416, 14.796], [9.595, 8.329, 7.92], [6.825, 8.054, 6.181], [4.912, 6.406, 12.358], [2.78, 1.459, 6.542], [4.638, 1.64, 10.468], [8.992, 4.563, 5.936], [8.967, 6.119, 11.751], [10.44, 6.802, 5.945], [6.671, 1.77, 12.2], [10.389, 5.257, 6.418], [0.939, 7.543, 12.292], [3.793, 6.082, 8.555], [10.42, 8.806, 12.141], [9.605, 3.711, 10.067], [7.518, 0.687, 11.372], [3.939, 5.173, 5.442], [8.042, 10.459, 7.933], [7.034, 8.044, 7.81], [0.086, 0.824, 7.869], [4.993, 6.322, 7.512], [9.786, 8.22, 6.304], [7.77, 4.099, 6.926], [8.547, 8.92, 10.087], [9.235, 4.966, 9.145], [5.017, 0.192, 9.785], [6.305, 4.276, 6.267], [5.329, 0.082, 6.548], [10.002, 2.352, 10.819], [7.97, 1.132, 6.821], [10.423, 5.112, 8.053], [2.139, 7.817, 11.25], [4.396, 6.239, 20.49], [1.681, 2.859, 19.859], [5.529, 6.26, 24.124], [2.797, 1.005, 15.329], [5.562, 6.382, 16.66], [6.961, 9.682, 20.179], [4.392, 2.745, 20.37], [7.234, 8.035, 18.313], [8.292, 1.009, 22.362], [1.572, 8.006, 23.751], [4.158, -0.743, 22.651], [4.422, 0.952, 18.596], [9.406, 2.759, 22.651], [5.768, 4.512, 20.013], [5.57, 4.504, 22.168], [1.915, 0.818, 18.276], [1.904, 8.034, 18.637], [8.034, 6.88, 15.14], [7.971, 6.255, 24.177], [2.719, -0.743, 24.175], [3.043, 4.507, 22.363], [9.528, 4.37, 18.673], [0.278, 6.259, 24.123], [6.998, 2.819, 20.206], [5.529, 2.756, 24.126], [0.322, 8.005, 22.166], [2.72, 2.756, 24.178], [1.571, 4.506, 23.75], [7.971, -0.744, 24.175], [6.824, 8.006, 23.752], [1.653, 3.436, 13.985], [1.572, 1.004, 23.751], [9.663, 9.731, 20.481], [0.32, 4.507, 22.164], [1.711, -0.662, 20.338], [0.471, 7.996, 20.135], [1.78, 6.274, 20.448], [3.042, 1.008, 22.362], [8.294, 8.006, 22.362], [8.291, 4.508, 22.361], [8.481, 9.754, 18.774], [9.758, 1.0, 18.524], [9.76, 6.324, 20.561], [4.288, 2.935, 16.529], [7.97, 2.758, 24.178], [5.57, 0.999, 22.169], [3.047, 6.286, 18.888], [0.319, 0.998, 22.167], [3.218, 2.596, 18.509], [4.467, 9.753, 20.523], [6.822, 1.005, 23.753], [3.194, 9.741, 18.928], [0.799, 7.578, 16.903], [0.442, 4.705, 20.099], [1.175, 0.643, 16.218], [0.623, 1.059, 20.033], [4.157, 2.758, 22.655], [5.834, 0.982, 20.053], [2.72, 6.256, 24.176], [5.57, 8.004, 22.168], [0.717, 9.211, 15.938], [9.408, -0.742, 22.649], [6.823, 4.506, 23.753], [3.042, 8.007, 22.361], [0.279, 2.759, 24.12], [4.158, 6.259, 22.652], [5.53, -0.742, 24.124], [0.279, -0.743, 24.123], [6.871, 6.122, 20.113], [5.927, 7.848, 20.035], [6.69, 4.022, 18.05], [9.408, 6.257, 22.649], [3.325, 2.737, 14.738], [4.19, 4.566, 18.459], [7.422, 8.153, 16.431], [-0.038, 4.16, 16.942], [1.709, 7.146, 13.672], [8.432, 2.587, 18.783], [6.669, 4.236, 15.2], [8.917, 2.941, 16.944], [3.253, 9.488, 16.825], [9.946, 8.185, 18.358], [5.515, 4.51, 16.642], [3.917, 4.803, 14.812], [1.395, 2.945, 16.903], [4.234, 2.128, 13.112], [2.929, 5.004, 12.101], [9.637, 2.66, 20.468], [4.462, 7.963, 18.531], [2.763, 6.761, 16.688], [8.487, 9.588, 16.635], [5.887, 9.016, 15.965], [8.279, 5.076, 14.464], [-0.189, 5.931, 16.269], [1.364, 5.157, 18.271], [3.389, 6.155, 13.616], [4.104, 7.761, 14.446], [4.197, 8.046, 16.269], [7.277, 1.018, 18.51]]}, "run_times": ["melt and quench of 2 cells with the learned potential PET-MAD, 64 runs (171 atoms): 3,361 to 6,929 s each on 4 vCPUs (AMD EPYC, Intel Xeon).", "r²SCAN relaxation, 128 runs (171 atoms): 155 to 892 s each on 16 vCPUs (AMD EPYC, Intel Xeon).", "HSE06 single point, 4 runs (171 atoms): 633 to 824 s each on 16 vCPUs (AMD EPYC, Intel Xeon)."]}